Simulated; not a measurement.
{"formula": "InP", "crystal": "InP", "space_group": "F-43m", "property": "how much a point defect lowers the lattice thermal conductivity", "of": {"defect": "Al between the atoms", "charge": 3, "unpaired_electrons": 0, "masses_amu": {"Al": 27.0}, "1e20_per_cm3_as_percent_of_the_atoms": 0.26}, "series": ["Defects between the atoms in InP, at a charge of +3, as scatterers of heat", "Al between the atoms in InP, at each charge, as a scatterer of heat", "Al between the atoms in different crystals, at a charge of +3, as a scatterer of heat"], "method": {"programs": "VASP 6.6.1 for the forces, phono3py 4.13 for three-phonon scattering and the Boltzmann equation, FourPhonon 1.3 for four-phonon scattering, and our own scripts for the sum over the three lowest branches, isotope scattering (by Tamura's formula), relaxations, force constants and T-matrix", "steps": ["The defect's spin and starting structure were taken from a separate search of ours in VASP, among several structures. By that search's energies in r²SCAN+rVV10, set against HSE06's band edges, this is its stable charge for Fermi levels from 0 to 0.73 eV above the valence-band top, in a gap of 1.42 eV.", "It was relaxed in r²SCAN in supercells of 64 and 216 sites, and from r²SCAN's structure in HSE06 and in PBEsol in 64, each at that method's own lattice constants, in a uniform background charge. Since one k-point can distort a defect in the small supercell, r²SCAN relaxed it there with 4 symmetric ones, and the force that one alone then leaves was taken out of the other two methods' relaxations. Its distances and stretching constants are given for the large supercell in r²SCAN, and for the small one in the other two.", "In each of those, force constants were calculated for the guest and its first neighbours, and for any far-moved or spin-bearing atoms and their neighbours, by moves of ±0.02 Å, with symmetry used for equivalent atoms. HSE06 and PBEsol take the change from the small supercell to the large one from r²SCAN. Further out, to about 12 Å, the change in the force constants comes from the defect's strain and the pure crystal's third-order constants.", "Each phonon's rate of scattering is the T-matrix's, which holds to all orders for one defect in an endless crystal (after Mingo and others, 2010). It's averaged over the defect's orientations, multiplied by the concentration, and added to the phonon's other rates. A rate that is given for a frequency is a weighted mean over the phonons within about 12% of it, each scaled to it as the fourth power (or within about 20% and as the square, for the pure crystal's). So near a sharp resonance it can be far from the rate at that very frequency. Mass and bonds interfere, so their separate parts don't add up to the whole. A resonance here is a frequency at which one scattering channel's phase shift rises through an odd multiple of π/2, where that channel scatters as strongly as it can. It may be sharp or very broad, and is counted only if the shift goes on by at least 0.1π before it falls back. The shifts are found with the crystal's spectrum smoothed over about 0.2% of its highest frequency, so a resonance that needs a sharper feature of that spectrum, such as a flat band's edge, isn't counted. In 200 tests on coarser grids of frequencies and wavevectors, 96% gave the same result within 3%. In the others the lowest resonance moved by up to 60%, or was found on only one grid.", "The pure crystal was relaxed in each method, at 0 K and with no thermal expansion. HSE06's was relaxed in r²SCAN with the hybrid's change in the forces and stress added, as found in a supercell of 64 atoms.", "Its harmonic force constants come from moving each atom by ±0.02 Å, in r²SCAN in a supercell of 216 atoms. HSE06's and PBEsol's are those, plus the method's own difference from r²SCAN in 64 atoms. Each supercell has one k-point, away from Γ, and a cutoff of 420 eV. The host's In has its d shell in the PAW core. The dipoles' long-range part has VASP's Born charges in PBEsol, and the electronic permittivity in r²SCAN from our DFT code. It's multiplied by 1.01 in HSE06 and 0.87 in PBEsol, as fitted to their distant force constants.", "Its third- and fourth-order constants were fitted to the forces in small, randomly shaken supercells, in r²SCAN and in PBEsol. HSE06 has no fit of its own. It takes r²SCAN's, with the third order multiplied by 1.04, the ratio of the two methods' cubic forces in one shaken supercell.", "The conductivity is the lattice's alone, with three-phonon, four-phonon and natural isotope scattering, and is a mean over directions unless one is named. Relaxation times were summed over a mesh of 29,791 wavevectors, except in the three lowest branches, which our own script summed over 6,000 distinct ones that crowd towards Γ. There the three- and four-phonon rates are interpolated, with the three-phonon ones near Γ calculated on meshes two and four times as fine. For longer waves than were calculated, both are taken to fall as the square of the frequency. What the full solution of the Boltzmann equation adds to the relaxation times' result was taken from a mesh of 9,261 wavevectors, and the tunnelling between branches was added."], "known_error": "This method missed our pass mark against measurements at 300 K. For 11 impurities that give few free carriers, r²SCAN's added thermal resistivity is typically off by a factor of 1.6, either way, where the mark was 1.5. The worst three are off by 2.5 to 3, and the conductivity itself typically by 22%. Of 21 pairs of their samples that differ clearly, 15 are in the right order. A twelfth impurity gave no result. No interstitial is in that check. It's much worse for dopants that give free carriers. For five in Si, 3C-SiC and GaN, the measured added resistivity is typically four times r²SCAN's, and can be far more, probably because the carriers' own scattering is left out. So these values aren't those of a crystal with that many free carriers. The change in the force constants is cut off beyond the nearest atoms, in every method alike. Against r²SCAN's own forces for a frozen sound wave, on ten dopants, that put the bonds' part of the scattering off by about 10% in the middle of the acoustic band, and by a typical factor of 1.5 (2.7 at worst) at the lowest frequencies tested, either way. Against published calculations of 12 defects, r²SCAN's added resistivity is within 40% for nine. For three shallow dopants it's about two to four times smaller than theirs, which we haven't explained."}, "results": {"r²SCAN": {"mean_conductivity_at_300_K_without_free_carriers_W_per_m_K": {"pure": 63.4, "1e17 per cm³": 63.1, "1e18 per cm³": 60.5, "1e19 per cm³": 46.1, "1e20 per cm³": 23.6, "1e21 per cm³": 12.2}, "defects_per_cm3_that_lower_it_by": {"a tenth": 2.4e+18, "half": 4e+19}, "with_1e20_defects_per_cm3": {"fall_at_300_K_percent": 63, "added_thermal_resistivity_at_300_K_m_K_per_kW": 27, "conductivity_at_300_K_with_part_of_the_scattering_W_per_m_K": {"the change of the bonds alone, as if the guest had no mass": 24.2}, "other_conductivities_W_per_m_K": {"at 200 K": {"pure": 114, "with_defects": 34.1}, "at 400 K": {"pure": 41.8, "with_defects": 18.5}, "at 600 K": {"pure": 23.1, "with_defects": 12.9}, "with boundaries that limit free paths to 20 nm, at 300 K": {"pure": 5.05, "with_defects": 3.24}, "with boundaries that limit free paths to 100 nm, at 300 K": {"pure": 14.2, "with_defects": 6.38}, "with boundaries that limit free paths to 1000 nm, at 300 K": {"pure": 36.9, "with_defects": 12.8}}, "below_which_half_of_the_heat_is_carried_by_relaxation_times_at_300_K": {"frequency_THz": {"pure": 1.5}, "free_path_nm": {"pure": 620}}, "mean_scattering_rates_of_phonons_at_300_K_per_ns": {"0.5 THz": {"by_the_defects": 0.015, "by_their_bonds_alone": 0.011, "in_the_pure_crystal": 1.2}, "1 THz": {"by_the_defects": 0.88, "by_their_bonds_alone": 0.71, "in_the_pure_crystal": 5.0}, "1.5 THz": {"by_the_defects": 35, "by_their_bonds_alone": 32, "in_the_pure_crystal": 5.9}, "2 THz": {"by_the_defects": 83, "by_their_bonds_alone": 82, "in_the_pure_crystal": 20}}}, "lowest_resonance": "none up to 3.2 THz, below which over 90% of the pure crystal's heat is carried", "the_guest's_neighbours": [{"to": "4 P", "distance_Å": 2.43, "stretching_constant_eV_per_Å2": 3.5}, {"to": "6 In", "distance_Å": 3.18, "stretching_constant_eV_per_Å2": 1.9}], "principal_stiffnesses_against_moving_that_atom_alone_eV_per_Å2": {"Al": [7.7, 7.7, 7.7]}}, "HSE06": {"mean_conductivity_at_300_K_without_free_carriers_W_per_m_K": {"pure": 70.2, "1e17 per cm³": 69.8, "1e18 per cm³": 66.4, "1e19 per cm³": 49.1, "1e20 per cm³": 24.6, "1e21 per cm³": 12.6}, "defects_per_cm3_that_lower_it_by": {"a tenth": 2e+18, "half": 3.3e+19}, "with_1e20_defects_per_cm3": {"fall_at_300_K_percent": 65, "added_thermal_resistivity_at_300_K_m_K_per_kW": 26, "conductivity_at_300_K_with_part_of_the_scattering_W_per_m_K": {"the change of the bonds alone, as if the guest had no mass": 25.1}, "other_conductivities_W_per_m_K": {"at 200 K": {"pure": 124, "with_defects": 35.3}, "at 400 K": {"pure": 46.4, "with_defects": 19.3}, "at 600 K": {"pure": 26.5, "with_defects": 13.7}, "with boundaries that limit free paths to 20 nm, at 300 K": {"pure": 5.17, "with_defects": 3.25}, "with boundaries that limit free paths to 100 nm, at 300 K": {"pure": 14.8, "with_defects": 6.38}, "with boundaries that limit free paths to 1000 nm, at 300 K": {"pure": 39.8, "with_defects": 13.0}}, "below_which_half_of_the_heat_is_carried_by_relaxation_times_at_300_K": {"frequency_THz": {"pure": 1.6}, "free_path_nm": {"pure": 690}}, "mean_scattering_rates_of_phonons_at_300_K_per_ns": {"0.5 THz": {"by_the_defects": 0.015, "by_their_bonds_alone": 0.011, "in_the_pure_crystal": 1.1}, "1 THz": {"by_the_defects": 0.8, "by_their_bonds_alone": 0.65, "in_the_pure_crystal": 4.9}, "1.5 THz": {"by_the_defects": 25, "by_their_bonds_alone": 22, "in_the_pure_crystal": 4.6}, "2 THz": {"by_the_defects": 91, "by_their_bonds_alone": 90, "in_the_pure_crystal": 17}}}, "lowest_resonance": {"frequency_THz": 3.4}, "the_guest's_neighbours": [{"to": "4 P", "distance_Å": 2.43, "stretching_constant_eV_per_Å2": 3.4}, {"to": "6 In", "distance_Å": 3.14, "stretching_constant_eV_per_Å2": 2.0}], "principal_stiffnesses_against_moving_that_atom_alone_eV_per_Å2": {"Al": [7.9, 7.9, 7.9]}}, "PBEsol": {"mean_conductivity_at_300_K_without_free_carriers_W_per_m_K": {"pure": 52.4, "1e17 per cm³": 52.2, "1e18 per cm³": 50.2, "1e19 per cm³": 39.1, "1e20 per cm³": 21.0, "1e21 per cm³": 11.1}, "defects_per_cm3_that_lower_it_by": {"a tenth": 2.6e+18, "half": 4.8e+19}, "with_1e20_defects_per_cm3": {"fall_at_300_K_percent": 60, "added_thermal_resistivity_at_300_K_m_K_per_kW": 29, "conductivity_at_300_K_with_part_of_the_scattering_W_per_m_K": {"the change of the bonds alone, as if the guest had no mass": 21.5}, "other_conductivities_W_per_m_K": {"at 200 K": {"pure": 97.6, "with_defects": 30.8}, "at 400 K": {"pure": 34.2, "with_defects": 16.3}, "at 600 K": {"pure": 18.5, "with_defects": 11.1}, "with boundaries that limit free paths to 20 nm, at 300 K": {"pure": 4.65, "with_defects": 3.02}, "with boundaries that limit free paths to 100 nm, at 300 K": {"pure": 12.4, "with_defects": 5.82}, "with boundaries that limit free paths to 1000 nm, at 300 K": {"pure": 30.6, "with_defects": 11.4}}, "below_which_half_of_the_heat_is_carried_by_relaxation_times_at_300_K": {"frequency_THz": {"pure": 1.4}, "free_path_nm": {"pure": 630}}, "mean_scattering_rates_of_phonons_at_300_K_per_ns": {"0.5 THz": {"by_the_defects": 0.02, "by_their_bonds_alone": 0.015, "in_the_pure_crystal": 1.5}, "1 THz": {"by_the_defects": 1.4, "by_their_bonds_alone": 1.1, "in_the_pure_crystal": 4.5}, "1.5 THz": {"by_the_defects": 60, "by_their_bonds_alone": 56, "in_the_pure_crystal": 9.6}, "2 THz": {"by_the_defects": 81, "by_their_bonds_alone": 81, "in_the_pure_crystal": 27}}}, "lowest_resonance": "none up to 2.9 THz, below which over 90% of the pure crystal's heat is carried", "the_guest's_neighbours": [{"to": "4 P", "distance_Å": 2.45, "stretching_constant_eV_per_Å2": 3.3}, {"to": "6 In", "distance_Å": 3.15, "stretching_constant_eV_per_Å2": 1.9}], "principal_stiffnesses_against_moving_that_atom_alone_eV_per_Å2": {"Al": [7.4, 7.4, 7.4]}}}, "agreement": "At 300 K, 1e20 of these defects per cm³ lower the mean conductivity by 63% in r²SCAN, 65% in HSE06 and 60% in PBEsol. So the methods agree closely on the added resistivity, whose largest value is 1.08 times the smallest. The lowest resonance is at 3.4 THz in HSE06, but r²SCAN and PBEsol have none in the range that was searched.", "structure": {"host": {"cell_in_Å": {"r²SCAN": {"a": 5.947}, "HSE06": {"a": 5.922}, "PBEsol": {"a": 5.932}}, "sites_in_r²SCAN": [["In", "4a", 0.0, 0.0, 0.0], ["P", "4c", 0.25, 0.25, 0.25]], "starting_structure": "a measured one from the Crystallography Open Database"}, "the_guest's_place_in_r²SCAN_as_fractions_of_the_cell": [0.5, 0.0, 0.0], "nearby_atoms_in_r²SCAN_in_Å_from_the_guest_with_x_along_a_and_y_in_the_plane_of_a_and_b": [["Al", 0.0, 0.0, 0.0], ["P", -1.4, 1.41, 1.4], ["P", 1.41, -1.4, 1.4], ["P", -1.4, -1.4, -1.41], ["P", 1.4, 1.4, -1.4], ["In", -3.17, 0.0, 0.0], ["In", 0.0, 0.0, 3.17], ["In", 0.0, -3.17, 0.0], ["In", 0.0, 3.18, 0.0], ["In", 3.18, 0.0, 0.0], ["In", 0.0, 0.0, -3.18]]}, "notes": {"on all the methods": ["These values are for this defect alone, spread at random, with no clusters or precipitates. The higher concentrations may be far more than the crystal can dissolve.", "A charged defect comes with free carriers or with other defects that balance its charge, and their own scattering is left out, as is any heat that carriers conduct. For a shallow dopant, the free carriers can scatter more than the dopant does.", "The charge's pull on the ions is included only within the supercell. In 16 tests in r²SCAN, carrying it on to 11 Å by Coulomb's law typically raised the added resistivity by about 10% (from −4 to +21%), so it's probably a little low here, unless other charges screen that pull. The rates at the lowest frequencies typically rose by half, and at most nearly threefold, while some others fell. In 56 more tests it moved the lowest resonance by over 10% in about a tenth, and at most by a factor of two.", "Spin–orbit coupling is left out.", "In r²SCAN, the added resistivity at 1e20 per cm³ changes by 1.9% without the finest mesh of wavevectors, by relaxation times.", "The pure crystal's own force constants and scattering rates were calculated once beforehand, in 161 core-hours, which the runs below leave out.", "VASP prints its BRMIX warning once in a charged cell's first, rough run, since that starts from neutral atoms' density. That one is harmless."]}, "run_times": ["r²SCAN relaxation in VASP, 2 runs (65 to 217 atoms): 478 to 1,103 s each on 32 vCPUs (AMD EPYC).", "r²SCAN relaxation in VASP (65 atoms): 45 s on 16 vCPUs (AMD EPYC).", "r²SCAN force constants in VASP (65 atoms): 892 s on 16 vCPUs (AMD EPYC).", "the change in the force constants, and the supercell's stability, 4 runs: 1 to 2 s each on 4 vCPUs (AMD EPYC, Intel Xeon).", "r²SCAN force constants in VASP, 3 runs (217 atoms): 1,230 to 1,931 s each on 32 vCPUs (AMD EPYC).", "the T-matrix, and the Boltzmann equation in phono3py, 3 runs: 278 to 376 s each on 16 vCPUs (AMD EPYC).", "the scattering's phase shifts, for any resonances, 3 runs: 77 to 82 s each on 16 vCPUs (AMD EPYC).", "HSE06 relaxation in VASP (65 atoms): 667 s on 16 vCPUs (AMD EPYC).", "HSE06 force constants in VASP (65 atoms): 2,256 s on 16 vCPUs (AMD EPYC).", "PBEsol relaxation in VASP (65 atoms): 100 s on 16 vCPUs (AMD EPYC).", "PBEsol force constants in VASP (65 atoms): 226 s on 16 vCPUs (Intel Xeon)."]}